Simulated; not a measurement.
{"formula": "Gd2Si0.25Ge0.75O5", "space_group": "P2_1/c", "property": "random alloy", "of": {"alloy": "Gd2Si1-xGexO5", "x": 0.75}, "method": {"name": "r²SCAN on a special quasirandom cell of 128 atoms, at 0 K and without the entropy of mixing; the gap is HSE06's without spin–orbit coupling, from that cell's highest filled level to its lowest empty one", "program": "The DFT code, and icet 4.0 for the arrangement", "known_error": "In our tests on crystals other than halides to which it gave 4 to 6 eV, HSE06 missed 14 measured band gaps by 0.4 eV on average, nearly always too narrow, and 28 edges of absorption by as much, either way."}, "notes": ["The gap is that of one small arrangement, whose outermost levels may lie on a few atoms, so it can differ in a larger cell.", "In our tests two codes' mixing energies differed by up to 1.3 meV per atom, which here would be 0.06 eV in the interaction parameter.", "r²SCAN can choose the wrong magnetic order for an end member, or give one to a crystal that really has none.", "The cell holds only 4 Si atoms, so it is a rough stand-in for a random alloy.", "The distances are means over each shared site's 4 nearest atoms."], "values": {"band_gap_eV": 5.81, "mixing_energy_meV_per_atom": 3.1, "interaction_parameter_eV_per_shared_site": 0.133, "formation_energy_eV_per_atom": -3.21, "net_spin_moment_μB_per_atom": 0.0, "mean_sizes_of_spin_moments_in_atomic_spheres_μB": {"Gd": 6.86}, "density_g_per_cm3": 7.02, "volume_Å3_per_atom": 13.49, "volume_above_vegards_law_percent": 0.1, "mean_nearest_neighbour_distances_Å": {"Si–O": 1.64, "Ge–O": 1.75}}, "structure": {"cell": {"a": 9.289, "b": 7.058, "c": 6.832, "beta": 105.45}, "sites": [["Gd", "4e", 0.0259, 0.1266, 0.2319], ["Gd", "4e", 0.3701, 0.1365, 0.0513], [{"Si": 0.25, "Ge": 0.75}, "4e", 0.3009, 0.5903, 0.0252], ["O", "4e", 0.1113, 0.6347, 0.9924], ["O", "4e", 0.1116, 0.1175, 0.9361], ["O", "4e", 0.287, 0.0789, 0.3326], ["O", "4e", 0.3854, 0.056, 0.723], ["O", "4e", 0.3923, 0.7085, 0.5027]], "relaxed_in": "r²SCAN", "starting_structure": "one between the relaxed Gd2SiO5 and Gd2GeO5, both begun in the structure of Gd2SiO5, which is a calculated one from the Materials Project"}, "ground_state": {"method": "r²SCAN", "program": "dft", "energy_above_hull_meV_per_atom": 3}, "notes_on_the_results": {"notes": ["Gd2GeO5 keeps this space group, but differs much from Gd2SiO5 in its atoms' places or its cell's shape, and the mixing energy and Vegard's law are taken from that form.", "The cell's spins were started in the antiferromagnetic order that was found for Gd2GeO5. No other start was tried, so a lower state may exist, and a real alloy's spins may be disordered. The mixing energy is taken from each end member's own lowest state, which for Gd2SiO5 is antiferromagnetic.", "The structure is the supercell's average, in Gd2SiO5's symmetry, and the atoms lie up to 0.17 Å from its sites. A learned potential took the relaxation's first steps, and DFT finished it.", "The formation energy is relative to ferromagnetic hcp Gd, diamond Ge, diamond Si and O₂ molecules."]}, "run_times": {"this_property": ["The learned potential PET-OMat, first guess at the structure, which DFT may not use, 2 runs (32 atoms): 11 to 14 s each on 4 vCPUs (AMD EPYC).", "r²SCAN single point, 56 runs (spin-polarised): from 9 s (32 atoms, 24 k-points) to 81 s (32 atoms, 96 k-points) on 16 vCPUs, summing to 17 min.", "r²SCAN relaxation (32 atoms, 24 k-points, spin-polarised, 7 steps): 25 s on 16 vCPUs (AMD EPYC).", "r²SCAN single point with band energies, 2 runs (32 atoms, 96 k-points, spin-polarised): 60 s (bands at 26 k-points) and 1.7 min (bands at 85 k-points) on 16 vCPUs (AMD EPYC).", "r²SCAN single point, 58 runs (spin-polarised): from 11 s (32 atoms, 24 k-points, light settings) to 12 min (128 atoms, 3×3×3 k-mesh) on 16 vCPUs (Intel Xeon), summing to 38 min.", "r²SCAN relaxation, 4 runs (spin-polarised): from 17 s (32 atoms, 24 k-points, 2 steps) to 7.7 min (128 atoms, 8 k-points, 6 steps) on 16 vCPUs (Intel Xeon), summing to 9.1 min.", "r²SCAN single point with band energies, 5 runs (spin-polarised): from 92 s (32 atoms, 90 k-points, bands at 5 k-points) to 21 min (128 atoms, 3×3×3 k-mesh, bands at 33 k-points) on 16 vCPUs (Intel Xeon), summing to 60 min.", "The learned potential PET-OMat, relaxations of the shaken end members, with the choice of their supercell (128 atoms): 54 s on 4 vCPUs (Intel Xeon).", "icet and the learned potential PET-OMat, search for a special quasirandom structure, and its relaxation to start DFT from (128 atoms): 83 s on 4 vCPUs (Intel Xeon).", "HSE06 single point with band energies (128 atoms, 4 k-points, bands at 1 k-point, spin-polarised): 4.2 min on 32 vCPUs (Intel Xeon).", "Together these used 36 vCPU-hours.", "Its runs, timed or not, include those on its pure end members."]}}